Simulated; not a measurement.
{"formula": "Ba2SrGe", "space_group": "Cmcm", "property": "a calculation that gave no result", "of": {"calculation": "the spins' linear response", "settings": {"transition": "Curie", "functional": "r2SCAN"}}, "method": {"name": "the spins' linear response, for the crystal as relaxed in r²SCAN+rVV10", "program": "dft"}, "caution": "The crystal's structure or ground state is in some doubt; see the notes after the results.", "structure": {"cell": {"a": 4.694, "b": 14.643, "c": 10.31}, "sites": [["Ba", "8f", 0, 0.1484, 0.0718], ["Sr", "4c", 0, 0.4137, 0.25], ["Ge", "4c", 0, 0.76, 0.25]], "relaxed_in": "r²SCAN+rVV10", "starting_structure": "a calculated one from the Alexandria database"}, "ground_state": {"method": "r²SCAN+rVV10", "program": "dft", "energy_above_hull_meV_per_atom": 86, "magnetic_order": "ferromagnetic", "kind_of_order_is_decided_in_this_method": false}, "notes_on_the_results": {"notes": ["The calculation in r²SCAN gave no ordering temperature. The response couldn't be completed, as happens where a moment dies on the finer mesh or the state is unstable, so there are no values.", "The remaining notes are on the crystal's structure and ground state.", "The magnetic order is undecided, since a rougher run with opposed spins, which are slight within the atomic spheres, ended near or below parallel spins and wasn't followed up. DFT often gives a metal weak moments that the real one lacks, so this one's may not be real."]}, "run_times": {"this_calculation": ["r²SCAN single point (8 atoms, 48 k-points, spin-polarised, light settings): 51 s on 4 vCPUs (Intel Xeon).", "r²SCAN single point with exchange couplings, stopped by an error (8 atoms, 324 k-points, spin-polarised): 4.6 min on 16 vCPUs (AMD EPYC).", "Together these used 78 vCPU-minutes."]}}